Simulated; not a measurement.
{"formula": "Tl4U3PuO12", "space_group": "C2/m", "property": "altermagnetism and spin splitting", "method": {"name": "r²SCAN+U (U = 1 eV on uranium and 1 eV on Pu)", "program": "dft", "known_error": "Its classing of a given order agreed with a second analysis for all 137 antiferromagnets in our tests, so it is as sure as the calculated order and structure."}, "notes": ["The values leave out spin–orbit coupling.", "The remaining notes are on the crystal's structure and ground state.", "The moments on uranium and plutonium are the spins alone, without the orbital moment, which opposes the spin and is usually as large or larger. The real moments on uranium and plutonium, and their order, may be quite different, or they may vanish.", "In our tests on UO₂, CeO₂ and CeF₃, the gap in r²SCAN+U was about 1 to 3 eV too narrow (against the measured gaps in Chen and Kaltsoyannis, J. Phys. Chem. C 126, 11426, 2022; Lukens et al., Chemical Science, 2023; and Itoh et al., Journal of Luminescence, 2009).", "With spin–orbit coupling a gap in r²SCAN+U is usually too narrow, so it needn't be nearer the real one than the gap without.", "r²SCAN+U can choose the wrong magnetic order, or give one to a crystal that really has none.", "With a U, an order of the f orbitals can distort a crystal far more than it really does."], "caution": "The crystal's structure or ground state is in some doubt; see the notes after the results.", "values": {"is_altermagnet": false, "largest_spin_moment_within_a_sphere_μB": 3.58}, "structure": {"cell": {"a": 8.678, "b": 12.247, "c": 7.505, "beta": 125.04}, "sites": [["Tl", "2a", 0, 0, 0], ["Tl", "2b", 0, 0.5, 0], ["Tl", "4f", 0.25, 0.25, 0.5], ["U", "2c", 0, 0, 0.5], ["U", "4e", 0.25, 0.25, 0], ["Pu", "2d", 0, 0.5, 0.5], ["O", "4g", 0, 0.2507, 0], ["O", "4i", 0.2352, 0, 0.4962], ["O", "8j", 0.1221, 0.122, 0.7427], ["O", "8j", 0.1318, 0.3723, 0.7594]], "relaxed_in": "r²SCAN+U (U = 1 eV on uranium and 1 eV on Pu)", "starting_structure": "a calculated one from the Alexandria database"}, "ground_state": {"method": "r²SCAN+U", "program": "dft", "energy_above_hull_meV_per_atom": 36, "magnetic_order": "antiferromagnetic"}, "notes_on_the_results": {"notes": ["In the calculated order, spins are opposed in all of the Pu–U2 pairs at 4.34 Å and in all of the U2–U2 pairs at 4.34 Å. An element's sites are numbered as they come in the structure. The real crystal's pattern can be another.", "It isn't an altermagnet, since a translation takes one spin's atoms to the other's, which makes the two spins' bands the same at every k-point. None of the orders that were searched is one.", "The remaining notes are on the crystal's structure and ground state.", "The crystal's structure is within 0.1 Å of space group I4/mmm.", "The crystal's relaxation began in space group Im-3m with 20 atoms in the primitive cell, and didn't keep that symmetry.", "The ground state's band edges weren't searched for again with spin–orbit coupling, so its gap with that may be too wide."]}}